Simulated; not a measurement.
{"material": "amorphous SiO₂/largely crystalline HfO₂ with an oxide layer of 75% Ac and 25% Pb", "family": "dipole layers between amorphous silica and largely crystalline hafnia", "design": {"dopant": "Pb", "codopant": "Ac", "share": 75}, "added_cations_1e14_per_cm2": {"Ac": 5.44, "Pb": 1.81}, "method": "Learned potentials made this structure. NEP89 quenched the two films, and PET-MAD relaxed them, and then, with every mass set to 25 u, melted the middle of the stack at 5000 K, held it at 3200 K for 4.5 ps, cooled it to 1400 K in 9 ps and then to 100 K, and relaxed it. r²SCAN at 500 eV (PAW, Γ point, dipole correction) then relaxed it for up to 12 steps, towards 0.12 eV/Å. Atoms tagged 0 stayed where the potentials put them, and those tagged 2 moved as one body. The undoped stacks' and crystalline oxides' values were calculated beforehand in the DFT code, with the same PAW files. A threshold shift is the vacuum step of a blank, which is the same stack with a layer of HfO₂, less this stack's.", "check_against_measurements": "This method missed its check: for six elements, differences between mean shifts were 0.32 V off, where 0.25 was allowed and predicting no change gives 0.44. That supports a large change's direction, and not its size. The other quantities are unchecked. No measured shift was compared for Ac. No measured shift was compared for Pb.", "limits": "There is no silicon channel, gate metal or fixed charge, and the layer was put at the interface by hand. The potentials have no explicit long-range electrostatics. PET-MAD's energies favour large dipoles more than r²SCAN's do, so it probably exaggerates differences between layers. The slab's free faces can set its gap. The melt's height is fixed by an assumed volume for each oxide, which the added thickness mostly repeats.", "note": "This is one small glass. Its step scatters from glass to glass by 0.6 to 1.2 V, depending on the layer, so only the mean of many is a prediction. A state's shares are as the DFT code divides it among the atoms, and another division would give other shares.", "zero_of_the_shifts": "The blank only adds HfO₂ to HfO₂, which should shift nothing, yet its vacuum step lies 0.26 ± 0.05 V from that of the stack with no layer, for an unknown cause. So the zero of these shifts is unsure by about that much, and those from the blank were mostly more negative than the measured ones.", "threshold_shift_of_all_cells_V": {"mean": -0.815, "standard_error": 0.072, "cells": 127, "mean_from_the_stack_with_no_layer": -0.549}, "r2SCAN": {"vacuum_step_hafnia_less_silica_eV": -0.708, "slab_gap_eV": 3.275, "highest_filled_state_shares": {"O": 0.95, "Si": 0.0, "Hf": 0.05, "Pb": 0.0, "Ac": 0.0}, "lowest_empty_state_shares": {"O": 0.42, "Si": 0.01, "Hf": 0.1, "Pb": 0.43, "Ac": 0.04}, "threshold_shift_V": -1.219, "largest_force_left_eV_per_angstrom": 0.115, "dopants": {"Ac": {"effective_coordination_number": 5.83, "oxygen_bond_angstrom": 2.549, "share_of_its_oxygens_on_Si": 0.41, "share_of_its_oxygens_on_Hf": 0.62}, "Pb": {"effective_coordination_number": 3.04, "oxygen_bond_angstrom": 2.279, "share_of_its_oxygens_on_Si": 0.57, "share_of_its_oxygens_on_Hf": 0.43}}, "Si_O_Si_bridges": 44, "oxygens_on_one_Si": 9, "O_O_bonds": 0}, "structure_from_the_learned_potentials": {"cell_angstrom": [10.5, 10.5, 30.0], "elements": "O O O O Si O O Si Si Si O O Si O O O O Si Si O O O O O Si Si O Si O O O O O Si Si Si O Si Si Si Si O O O O O O Si O O O O O O O O O O Si Si Si O O Si O O Si O O O Si O O O O O Hf O O Hf O O O O Hf O O O O O O O Hf O Hf O Hf O O Hf O O Hf Hf Hf Hf O Hf Hf O O Hf O O Hf O O O O O O Hf Hf O Hf O O O O O Hf Hf Hf O O Hf O Hf O O Hf O O O O O Pb Ac O O Ac O Ac O O Ac Pb Ac O O O O Ac", "tags": "1011010000011000100100010110010101111111100011011001010111101110100100012111122221221221111122111222111211122112121221212111211212122222122112221111111111111111111", "positions_angstrom": [[2.039, 9.734, 10.257], [8.428, 9.501, 7.539], [1.311, 2.511, 9.688], [1.4, 7.876, 12.151], [6.46, 1.243, 6.062], [9.235, 8.247, 11.83], [7.334, 5.438, 5.78], [0.918, 10.482, 6.577], [5.293, 10.36, 8.307], [8.407, 6.592, 6.238], [3.147, 2.494, 6.146], [3.804, 4.96, 17.464], [7.674, 8.113, 11.394], [2.041, 4.934, 6.116], [6.105, 4.55, 8.029], [6.341, 0.931, 7.655], [5.092, 0.113, 9.886], [0.314, 2.493, 8.389], [7.405, 8.448, 8.234], [1.586, 1.456, 12.902], [0.814, 1.424, 7.299], [8.409, 8.034, 5.407], [5.873, 8.886, 7.846], [4.826, 5.35, 10.144], [0.693, 5.272, 6.984], [6.916, 0.402, 12.335], [3.977, 3.422, 13.836], [3.574, 0.929, 6.191], [9.287, 2.164, 8.782], [5.231, 2.758, 9.837], [3.861, 0.274, 7.666], [5.537, 1.254, 12.066], [2.281, 0.068, 5.679], [0.701, 9.436, 9.363], [2.619, 8.815, 11.458], [10.393, 7.139, 12.127], [3.659, 5.704, 12.492], [0.878, 6.408, 9.766], [9.317, 1.332, 10.273], [6.889, 6.549, 13.575], [4.686, 1.491, 10.665], [7.872, 6.982, 7.73], [10.147, 10.115, 5.628], [5.003, 0.852, 5.393], [6.792, 9.308, 12.065], [0.336, 7.935, 9.753], [0.218, 3.897, 7.648], [2.895, 4.418, 13.224], [3.186, 1.73, 11.131], [9.927, 5.966, 6.212], [1.153, 6.205, 8.211], [3.817, 7.811, 10.944], [7.592, 0.254, 5.402], [3.154, 9.548, 12.748], [3.555, 4.084, 8.156], [7.986, 1.002, 11.21], [2.294, 5.906, 10.293], [10.232, 6.536, 13.591], [1.575, 2.305, 11.384], [6.264, 4.364, 6.398], [3.714, 6.186, 10.939], [10.023, 10.419, 9.872], [10.372, 5.928, 10.988], [4.898, 4.13, 9.07], [7.128, 6.68, 11.944], [6.743, 2.852, 5.948], [3.355, 4.049, 6.531], [1.836, 3.795, 12.098], [0.94, 9.397, 7.781], [4.732, 4.597, 5.842], [8.635, 9.6, 5.93], [7.536, 8.374, 9.826], [4.661, 9.634, 22.792], [7.846, 7.719, 14.232], [5.723, 9.23, 19.413], [3.557, 2.404, 18.759], [9.857, 4.064, 18.15], [7.43, 0.887, 24.552], [2.132, 9.632, 22.586], [0.89, 2.634, 24.174], [7.429, 7.89, 24.563], [8.802, 4.3, 20.976], [7.429, 4.383, 24.558], [4.986, 4.388, 24.6], [5.0, 0.937, 18.351], [4.986, 7.882, 24.603], [4.665, 2.636, 22.787], [8.35, 9.757, 18.909], [3.397, 4.269, 20.949], [1.242, 3.512, 19.002], [6.005, 10.225, 16.978], [10.432, 0.939, 17.409], [6.135, 2.635, 24.181], [9.908, 9.633, 22.795], [2.504, 3.461, 17.324], [9.523, 1.965, 14.562], [7.465, 2.798, 20.482], [4.988, 0.886, 24.603], [7.381, 6.143, 22.603], [6.133, 9.634, 24.184], [4.381, 9.462, 15.048], [2.039, 5.118, 14.399], [7.2, 9.823, 20.595], [0.884, 6.135, 24.177], [1.654, 10.405, 17.15], [2.394, 9.762, 20.334], [6.614, 6.706, 18.854], [3.547, 7.884, 23.072], [6.129, 6.135, 24.184], [8.545, 3.927, 16.59], [3.508, 0.857, 20.935], [8.794, 7.886, 23.085], [6.416, 4.429, 20.002], [7.379, 9.636, 22.599], [7.918, 6.037, 20.274], [4.664, 6.136, 22.784], [10.242, 4.388, 24.605], [8.826, 2.418, 18.918], [2.183, 7.888, 24.55], [0.85, 9.512, 18.939], [9.91, 6.138, 22.791], [2.409, 2.581, 20.465], [6.886, 8.566, 17.903], [0.986, 1.042, 20.465], [3.55, 4.386, 23.069], [6.248, 1.23, 19.905], [3.266, 10.199, 18.427], [2.136, 2.637, 22.586], [8.596, 0.857, 20.976], [2.183, 4.381, 24.543], [6.298, 8.938, 15.022], [3.552, 0.885, 23.069], [8.798, 4.386, 23.084], [10.243, 0.886, 24.603], [9.912, 2.638, 22.791], [0.888, 9.632, 24.176], [8.196, 7.959, 20.907], [8.8, 0.886, 23.081], [2.183, 0.882, 24.54], [1.36, 9.089, 15.718], [9.932, 0.543, 19.331], [2.134, 6.141, 22.59], [10.241, 7.883, 24.607], [7.385, 2.64, 22.597], [2.517, 1.62, 16.321], [9.249, 5.798, 18.788], [10.261, 0.37, 13.316], [4.31, 6.058, 19.798], [7.025, 0.399, 13.972], [3.304, 8.043, 20.79], [6.217, 4.823, 16.589], [8.144, 9.247, 16.252], [8.047, 1.328, 16.335], [6.062, 7.483, 16.447], [5.449, 7.271, 13.92], [3.694, 1.088, 14.049], [9.65, 7.695, 15.727], [10.13, 4.215, 14.451], [5.828, 2.382, 17.11], [10.267, 2.009, 11.443], [7.161, 5.142, 14.293], [0.717, 4.216, 16.639], [3.035, 7.618, 14.416]]}, "structure_after_r2SCAN": {"cell_angstrom": [10.5, 10.5, 30.0], "elements": "O O O O Si O O Si Si Si O O Si O O O O Si Si O O O O O Si Si O Si O O O O O Si Si Si O Si Si Si Si O O O O O O Si O O O O O O O O O O Si Si Si O O Si O O Si O O O Si O O O O O Hf O O Hf O O O O Hf O O O O O O O Hf O Hf O Hf O O Hf O O Hf Hf Hf Hf O Hf Hf O O Hf O O Hf O O O O O O Hf Hf O Hf O O O O O Hf Hf Hf O O Hf O Hf O O Hf O O O O O Pb Ac O O Ac O Ac O O Ac Pb Ac O O O O Ac", "tags": "1011010000011000100100010110010101111111100011011001010111101110100100012111122221221221111122111222111211122112121221212111211212122222122112221111111111111111111", "positions_angstrom": [[2.104, 9.807, 10.222], [8.428, 9.501, 7.539], [1.313, 2.512, 9.682], [1.47, 7.986, 12.115], [6.46, 1.243, 6.062], [9.28, 8.374, 11.768], [7.334, 5.438, 5.78], [0.918, 10.482, 6.577], [5.293, 10.36, 8.307], [8.407, 6.592, 6.238], [3.147, 2.494, 6.146], [3.969, 5.165, 17.41], [7.707, 8.202, 11.397], [2.041, 4.934, 6.116], [6.105, 4.55, 8.029], [6.341, 0.931, 7.655], [5.077, 0.12, 9.882], [0.314, 2.493, 8.389], [7.405, 8.448, 8.234], [1.603, 1.357, 12.805], [0.814, 1.424, 7.299], [8.409, 8.034, 5.407], [5.873, 8.886, 7.846], [4.84, 5.342, 10.137], [0.693, 5.272, 6.984], [6.938, 0.476, 12.319], [3.946, 3.519, 13.868], [3.574, 0.929, 6.191], [9.287, 2.164, 8.782], [5.272, 2.746, 9.778], [3.861, 0.274, 7.666], [5.572, 1.334, 12.027], [2.281, 0.068, 5.679], [0.751, 9.481, 9.371], [2.714, 8.872, 11.401], [10.448, 7.288, 12.111], [3.695, 5.761, 12.459], [0.907, 6.431, 9.778], [9.343, 1.363, 10.281], [7.002, 6.721, 13.642], [4.7, 1.518, 10.643], [7.872, 6.982, 7.73], [10.147, 10.115, 5.628], [5.003, 0.852, 5.393], [6.798, 9.392, 12.03], [0.418, 7.971, 9.75], [0.218, 3.897, 7.648], [2.888, 4.507, 13.214], [3.221, 1.829, 11.113], [9.927, 5.966, 6.212], [1.153, 6.205, 8.211], [3.823, 7.815, 10.799], [7.592, 0.254, 5.402], [3.355, 9.559, 12.666], [3.555, 4.084, 8.156], [8.0, 1.048, 11.181], [2.302, 5.852, 10.284], [10.287, 6.771, 13.605], [1.571, 2.323, 11.391], [6.264, 4.364, 6.398], [3.724, 6.2, 10.902], [10.071, 10.456, 9.877], [10.396, 6.022, 11.023], [4.898, 4.13, 9.07], [7.186, 6.784, 11.996], [6.743, 2.852, 5.948], [3.355, 4.049, 6.531], [1.81, 3.807, 12.146], [0.94, 9.397, 7.781], [4.732, 4.597, 5.842], [8.635, 9.6, 5.93], [7.543, 8.392, 9.819], [4.949, 9.945, 22.791], [7.915, 7.968, 14.216], [5.939, 9.605, 19.454], [3.743, 2.622, 18.739], [10.088, 4.337, 18.142], [7.718, 1.199, 24.551], [2.42, 9.944, 22.585], [1.178, 2.946, 24.173], [7.718, 8.201, 24.563], [9.073, 4.619, 20.984], [7.718, 4.694, 24.557], [5.274, 4.7, 24.6], [5.219, 1.175, 18.447], [5.274, 8.194, 24.602], [4.953, 2.948, 22.786], [8.562, 10.086, 18.888], [3.684, 4.543, 20.954], [1.47, 3.793, 19.005], [6.133, 10.458, 16.99], [10.674, 1.178, 17.434], [6.423, 2.946, 24.18], [10.196, 9.945, 22.794], [2.682, 3.656, 17.285], [9.602, 2.12, 14.541], [7.736, 3.11, 20.471], [5.276, 1.198, 24.602], [7.669, 6.454, 22.602], [6.421, 9.945, 24.183], [4.433, 9.58, 15.113], [2.045, 5.297, 14.331], [7.46, 10.15, 20.601], [1.173, 6.446, 24.176], [1.854, 10.603, 17.151], [2.645, 10.052, 20.342], [6.804, 7.079, 18.982], [3.835, 8.196, 23.071], [6.417, 6.447, 24.183], [8.747, 4.132, 16.634], [3.783, 1.154, 20.927], [9.082, 8.198, 23.084], [6.714, 4.727, 19.932], [7.668, 9.947, 22.598], [8.189, 6.358, 20.264], [4.952, 6.448, 22.783], [10.53, 4.7, 24.604], [9.109, 2.689, 18.95], [2.471, 8.199, 24.549], [1.067, 9.756, 18.998], [10.198, 6.449, 22.79], [2.658, 2.877, 20.45], [7.071, 8.87, 17.927], [1.258, 1.33, 20.482], [3.838, 4.697, 23.068], [6.514, 1.541, 19.986], [3.472, 10.426, 18.444], [2.424, 2.948, 22.585], [8.884, 1.147, 20.993], [2.471, 4.693, 24.542], [6.364, 9.126, 15.066], [3.84, 1.196, 23.068], [9.086, 4.698, 23.083], [10.531, 1.197, 24.602], [10.2, 2.95, 22.79], [1.176, 9.944, 24.175], [8.516, 8.276, 20.916], [9.088, 1.197, 23.08], [2.471, 1.194, 24.539], [1.416, 9.298, 15.733], [10.2, 0.809, 19.356], [2.422, 6.452, 22.589], [10.529, 8.194, 24.607], [7.673, 2.952, 22.596], [2.707, 1.786, 16.322], [9.444, 6.096, 18.724], [10.228, 0.435, 13.379], [4.486, 6.36, 19.761], [7.037, 0.506, 13.95], [3.57, 8.349, 20.833], [6.44, 5.07, 16.716], [8.293, 9.473, 16.258], [8.231, 1.534, 16.426], [6.258, 7.7, 16.538], [5.536, 7.344, 14.034], [3.75, 1.157, 13.984], [9.759, 7.881, 15.716], [10.152, 4.409, 14.432], [6.102, 2.614, 17.289], [10.262, 2.079, 11.441], [7.413, 5.351, 14.37], [0.903, 4.417, 16.625], [3.089, 7.704, 14.411]]}, "run_times": ["melt and quench of 2 cells with the learned potential PET-MAD, 64 runs (163 atoms): 2,033 to 6,212 s each on 4 vCPUs (AMD EPYC, Intel Xeon).", "r²SCAN relaxation, 128 runs (163 atoms): 341 to 1,994 s each on 16 vCPUs (AMD EPYC, Intel Xeon).", "HSE06 single point, 4 runs (163 atoms): 802 to 1,280 s each on 16 vCPUs (AMD EPYC, Intel Xeon)."]}